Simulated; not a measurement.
{"formula": "Cd2P6O17", "space_group": "P2_1/c", "property": "point defect", "of": {"defect": "Mg on Cd's site"}, "method": {"name": "r²SCAN supercell at one k-point, searched from several starting structures in PBEsol, corrected for its size, and set against HSE06's band edges", "program": "VASP 6.6.1, with our DFT code for the band edges and the permittivity, and pydefect 0.10.1 for the correction"}, "notes": ["An electron that might trap itself beside it wasn't sought. Only the nearest neighbours are listed, so longer bonds may be left out.", "The remaining notes are on the crystal's structure and ground state.", "The gap in r²SCAN is typically 20 to 30% too narrow, by our tests."], "caution": "Some of these results are doubtful; see the notes after them.", "structure": {"cell": {"a": 5.518, "b": 18.145, "c": 7.64, "beta": 111.66}, "sites": [["Cd", "4e", 0.4042, 0.0722, 0.6421], ["P", "4e", 0.0064, 0.0299, 0.1948], ["P", "4e", 0.2123, 0.6773, 0.0269], ["P", "4e", 0.2354, 0.6689, 0.4216], ["O", "2a", 0, 0, 0], ["O", "4e", 0.0115, 0.1178, 0.1578], ["O", "4e", 0.0136, 0.1275, 0.5345], ["O", "4e", 0.1019, 0.7402, 0.4605], ["O", "4e", 0.2392, 0.5117, 0.279], ["O", "4e", 0.2654, 0.0113, 0.3423], ["O", "4e", 0.3228, 0.6875, 0.2538], ["O", "4e", 0.442, 0.6651, 0.9751], ["O", "4e", 0.4503, 0.6396, 0.5841]], "relaxed_in": "r²SCAN", "starting_structure": "a measured one from the Crystallography Open Database"}, "values": {"stable_charges": null, "transition_levels": null, "formation_energy_with_fermi_level_at_valence_band_top_eV": null, "formation_energy_with_fermi_level_in_mid_gap_eV": null}, "ground_state": {"method": "r²SCAN", "program": "our DFT code", "energy_above_hull_meV_per_atom": 2, "magnetic_order": "none"}, "notes_on_the_results": {"notes": ["By its imaginary polar vibration the perfect crystal would distort at 0 K, and these numbers are for the undistorted form.", "Charges from +2 to −2 were calculated, in a supercell of 150 atoms whose images lie 10.9 Å apart. There, at one mean-value k-point, away from Γ, VASP relaxed 15 defect structures with PBEsol, and then, with r²SCAN, the best at each charge that the defect held. A relaxation stops, often at its first step in the second functional, once it is predicted to gain under 4 meV more in the first or 8 meV in the second, and that gain is counted. One that runs out of steps may have up to 50 meV left. The size correction (after Kumagai and Oba) uses a static permittivity taken as 4.6 to 8.6 by axis. In our DFT code's perturbation theory with r²SCAN a polar vibration is imaginary, at 31i cm⁻¹, so the crystal has no static permittivity of its own, and that vibration is taken as real and very soft.", "The band edges are HSE06's, by our DFT code, 6.4 eV apart. Aligned by the mean electrostatic potential, HSE06's valence-band top lies 0.85 eV below r²SCAN's, and its conduction-band bottom 0.38 eV above r²SCAN's, whose gap is 5.21 eV with the supercell's settings. Unless it is said below, a deep level stays put while those edges move, so its depth changes by that edge's shift.", "The defect's levels aren't settled, since at a charge of +2 and −2 a run didn't finish or didn't settle.", "The study goes on without counting those runs of the defect, so none of the numbers below is settled. That leaves no calculated state at a charge of +2 and −2, though one there may be stable. It may lie far lower, so any formation energy below may be far too high, and any charge beyond those that were calculated is a guess. As the Fermi level rises through the gap, the defect's charge goes from +1 to 0. (+1/0) lies 1.29 eV above the valence-band top and 5.16 eV below the conduction-band bottom: its hole traps itself on a single O (one with 1 Cd and 1 P neighbours). That comes from the closed shell's own orbital, counted from the band edge, which avoids the self-interaction that spreads such a carrier. This level moves with that edge, so HSE06's shift is no part of its depth. This study doesn't try the perfect crystal, which may trap a hole as deeply by itself.", "At a charge of 0, it has 6 O at 2.03 to 2.21 Å, where Cd had 6 O at 2.22 to 2.40 Å. At a charge of +1 the defect has the trapped hole. 69% of its orbital is on one O, with 25% on another O nearby. The first O's bond to P, of 1.47 Å, lengthens by 0.06 Å, and its bond to Cd, of 2.24 Å, lengthens by 0.37 Å. The angle between those two bonds opens from 145° to 160°.", "Formation energy, not settled: 0.16 eV with the Fermi level in mid-gap (−1.13 eV at the valence-band top and 0.16 eV at the conduction-band bottom), under the conditions of growth that favour the defect most, with chemical potentials, counted from the elements at 0 K, of −5.54 eV for Mg and −1.63 eV for Cd, in equilibrium with solid CdP₄O₁₁ from the Materials Project and solid MgP₄O₁₁ from the Materials Project. Where the energy is below zero, the defect would form until it had moved the Fermi level. These energies put the crystal 2 meV per atom above its competing phases of other formulas, which is within the functional's error, so it is taken as level with them, which narrows the chemical potentials' range or fixes them.", "At a charge of +1 the defect can capture an electron from the conduction-band bottom, which frees 5.16 eV. Its luminescence isn't settled, since its levels aren't, so these numbers are only for information. The atoms then move, by 6.3 amu^½ Å in mass-weighted distance, and give 1.76 eV to phonons, so the emission peaks at 3.39 eV. Of that relaxation, 0.33 eV is the correction for the cell's size, mostly for the ions' polarisation beyond it. The motion and its forces are only those within the cell. By the forces that set off that motion, the phonons' mean energy is 83 meV, and so the Huang–Rhys factor is 21. That makes the band 0.90 eV wide at half its height in the cold, and 0.94 eV at 300 K. The two states' parabolas cross 1.6 eV up, which is the classical barrier to capture without light. Any error in HSE06's gap passes into these energies.", "At a charge of +2 and −2 at least one starting structure didn't settle, or rearranged the whole cell, and is left out."], "on_the_method": {"known_error": "This sort of defect wasn't checked systematically, but donors' levels deeper than 0.1 eV were 0.4 eV from measured ones on average, and anion vacancies' 0.6 eV; formation energies were 0.5 eV off for Schottky and Frenkel pairs, nearly all in halides, and a like calculation of neutral oxygen vacancies was 0.8 eV off."}}, "run_times": {"this_property": ["Our DFT code, r²SCAN single point (50 atoms, 16 k-points): 8 s on 16 vCPUs (AMD EPYC).", "Our DFT code, HSE06 single point with band energies (50 atoms, 10 k-points, bands at 3 k-points): 4.5 min on 32 vCPUs (Intel Xeon).", "Our DFT code, r²SCAN single point with band energies (50 atoms, 24 k-points, bands at 4 k-points): 15 s on 16 vCPUs (AMD EPYC).", "Our DFT code, r²SCAN DFPT Γ-point phonons, permittivity and Born charges with their ground state (50 atoms, 16 k-points, further k-points of its own for the field's response): 6.1 min on 16 vCPUs (Intel Xeon).", "pydefect, finite-size charge corrections, 19 runs: 2 to 10 s each on 4 vCPUs (AMD EPYC), summing to 69 s.", "Its runs, timed or not, include those on the perfect crystal, and any on an element, but not those behind its hull of competing phases."]}}